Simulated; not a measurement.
{"formula": "La4Cu2Au5", "space_group": "P2/m", "property": "optical response and colour of a metal", "method": {"name": "r²SCAN", "program": "dft", "known_error": "In our tests on 21 metals, its reflectance near 633 nm missed the measured one by 4 percentage points in the median, but by 19 to 28 in copper, TiN and AuAl₂, and in an earlier test by 38 in VN."}, "notes": ["The spectrum is that of independent particles, without local fields or spin–orbit coupling. The free electrons' damping isn't calculated, but taken as 0.1 eV. The transitions between bands are smeared by 0.1 eV, and their lifetimes, which would smooth peaks and dips, are left out.", "A reflectance is a flat surface's at normal incidence, and the colour is that of its mirror reflection in daylight. They and ε are means over polarisations. The film is free-standing and has that mean ε, and the sunlight is AM1.5G. The sphere is far smaller than the wavelength, and a value for a range is a mean over photon energy.", "r²SCAN puts the filled d bands of Au too high, so any transitions from them begin too low, in a true metal by some tenths of an eV. r²SCAN misplaces the f levels of La, so the transitions from or to them are unreliable.", "The lowest plasmon is taken as the first energy at which ε₁ rises through zero with an ε₂ under 2, or under 5 if that zero is sharp. The strongest peak of energy loss can lie far higher. Over 8 eV ε₁ often grazes zero, so the plasmon can be many eV wide, and another zero could have counted. Its energy hasn't been tested against measurement."], "structure": {"cell": {"a": 7.633, "b": 3.987, "c": 8.757, "beta": 91.06}, "sites": [["La", "2m", 0.2332, 0, 0.3746], ["La", "2m", 0.2779, 0, 0.8641], ["Cu", "2n", 0.4375, 0.5, 0.622], ["Au", "1b", 0, 0.5, 0], ["Au", "2n", 0.0977, 0.5, 0.6398], ["Au", "2n", 0.3747, 0.5, 0.1281]], "relaxed_in": "r²SCAN", "starting_structure": "a calculated one from the Alexandria database"}, "values": {"unscreened_plasma_energy_of_free_electrons_eV": 3.53, "least_unscreened_plasma_energy_over_polarisations_eV": 3.2, "polarisation_of_plasmon_and_onset": "in the direction in which the crystal conducts best", "lowest_plasmon_eV": 11.46, "interband_onset_eV": null, "reflectance_percent": {"450 nm": 40, "550 nm": 51, "633 nm": 59, "650 nm": 61}, "permittivity_at_633_nm": {"ε1": -6.8, "ε2": 11}, "interband_ε2": {"0.5 eV": 88, "0.75 eV": 50, "1 eV": 37, "1.25 eV": 27, "1.5 eV": 17, "2 eV": 11, "3 eV": 8.9, "5 eV": 6.5}, "plasmonic_quality_−ε1/ε2_at_633_nm": 0.61, "colour_CIELAB": {"L*": 77, "a*": 3, "b*": 12, "C*": 12}, "sunlight_absorbed_by_an_opaque_piece_percent": 38, "daylight_through_a_10_nm_film_percent": 41, "width_of_hyperbolic_range_eV": 0.0, "absorption_of_a_small_sphere_in_water_um2_per_um3": {"400 to 700 nm": 27, "700 to 1350 nm": 5.4}, "mean_interband_ε2_from_800_to_2500_nm": 40}, "ground_state": {"method": "r²SCAN", "program": "dft", "energy_above_hull_meV_per_atom": 49, "magnetic_order": "none"}, "notes_on_the_results": {"notes": ["The free electrons' plasma energy is 3.53 eV (3.9 at 6° from c, 3.4 along b and 3.2 nearly perpendicular to the bc plane). The plasmon is given for light polarised in the direction in which the crystal conducts best. That polarisation's ε₁ first rises through zero at 4.44 eV, but with an ε₂ of 5.8 that is too damped to count as a plasmon. The lowest zero that is sharp, or has little loss, is the plasmon at 11.46 eV.", "For light polarised in the direction in which the crystal conducts best, the ε₂ of the transitions between bands is already over 1 at 0.3 eV, the lowest energy that is looked at, so no onset is given. A clear window, in which it stays under 1 just above the plasmon, is looked for only where the plasmon lies under 5 eV.", "At 633 nm, depending on the polarisation, the reflectance runs from 55 to 62%, a contrast of 7 points.", "The absorption of a small sphere of it in water has no strong, clear peak between 0.5 and 5 eV, but rises to 59 μm² per μm³ by 5 eV. The sphere's plasmon needs ε₁ near −3.5 and a small ε₂.", "From 2.48 eV to 5.00 eV, ε₁ is negative for one polarisation and positive for another, and that is the widest of several such stretches. But to count as hyperbolic it has to be larger in size than ε₂ in both, and no such range is 0.05 eV wide. Within that stretch it comes nearest at 2.73 eV, where ε is −2.2 + 8.2i at 34° from c and 1.9 + 7.0i along b."]}, "run_times": {"this_property": ["r²SCAN single point with independent-particle optics (11 atoms, 216 k-points, 215 bands, k·p interpolation between the k-points): 73 s on 16 vCPUs (Intel Xeon)."]}}